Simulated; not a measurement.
{"material": "amorphous SiO₂/largely crystalline HfO₂ with an oxide layer of 75% In and 25% Ge", "family": "dipole layers between amorphous silica and largely crystalline hafnia", "design": {"dopant": "Ge", "codopant": "In", "share": 75}, "added_cations_1e14_per_cm2": {"Ge": 1.81, "In": 5.44}, "method": "Learned potentials made this structure. NEP89 quenched the two films, and PET-MAD relaxed them, and then, with every mass set to 25 u, melted the middle of the stack at 5000 K, held it at 3200 K for 4.5 ps, cooled it to 1400 K in 9 ps and then to 100 K, and relaxed it. r²SCAN at 500 eV (PAW, Γ point, dipole correction) then relaxed it for up to 12 steps, towards 0.12 eV/Å. Atoms tagged 0 stayed where the potentials put them, and those tagged 2 moved as one body. The undoped stacks' and crystalline oxides' values were calculated beforehand in the DFT code, with the same PAW files. A threshold shift is the vacuum step of a blank, which is the same stack with a layer of HfO₂, less this stack's.", "check_against_measurements": "This method missed its check: for six elements, differences between mean shifts were 0.32 V off, where 0.25 was allowed and predicting no change gives 0.44. That supports a large change's direction, and not its size. The other quantities are unchecked. No measured shift was compared for Ge. No measured shift was compared for In.", "limits": "There is no silicon channel, gate metal or fixed charge, and the layer was put at the interface by hand. The potentials have no explicit long-range electrostatics. PET-MAD's energies favour large dipoles more than r²SCAN's do, so it probably exaggerates differences between layers. The slab's free faces can set its gap. The melt's height is fixed by an assumed volume for each oxide, which the added thickness mostly repeats.", "note": "This is one small glass. Its step scatters from glass to glass by 0.6 to 1.2 V, depending on the layer, so only the mean of many is a prediction. A state's shares are as the DFT code divides it among the atoms, and another division would give other shares.", "zero_of_the_shifts": "The blank only adds HfO₂ to HfO₂, which should shift nothing, yet its vacuum step lies 0.26 ± 0.05 V from that of the stack with no layer, for an unknown cause. So the zero of these shifts is unsure by about that much, and those from the blank were mostly more negative than the measured ones. This layer's mean shift is negative from the blank and positive from the stack with no layer, so the calculation doesn't show which way it moves a threshold.", "threshold_shift_of_all_cells_V": {"mean": -0.143, "standard_error": 0.076, "cells": 127, "mean_from_the_stack_with_no_layer": 0.118}, "r2SCAN": {"vacuum_step_hafnia_less_silica_eV": -0.68, "slab_gap_eV": 2.692, "highest_filled_state_shares": {"O": 0.95, "Si": 0.01, "Hf": 0.02, "Ge": 0.01, "In": 0.01}, "lowest_empty_state_shares": {"O": 0.52, "Si": 0.02, "Hf": 0.03, "Ge": 0.01, "In": 0.42}, "threshold_shift_V": 0.226, "largest_force_left_eV_per_angstrom": 0.063, "dopants": {"Ge": {"effective_coordination_number": 3.98, "oxygen_bond_angstrom": 1.765, "share_of_its_oxygens_on_Si": 0.12, "share_of_its_oxygens_on_Hf": 0.75}, "In": {"effective_coordination_number": 4.73, "oxygen_bond_angstrom": 2.127, "share_of_its_oxygens_on_Si": 0.29, "share_of_its_oxygens_on_Hf": 0.67}}, "Si_O_Si_bridges": 44, "oxygens_on_one_Si": 8, "O_O_bonds": 0}, "structure_from_the_learned_potentials": {"cell_angstrom": [10.5, 10.5, 29.0], "elements": "O O Si Si Si O O O Si O O Si O O Si O Si O Si Si O O O O O Si O Si O O O O Si O Si Si O O Si O O O O Si O O O O O O Si O O Si O O O O O O Si O Si O Si Si O O O Si Si O O O O O O O Hf O O Hf O Hf O Hf Hf O Hf O Hf Hf O O Hf O O O Hf O O O O O O Hf O O Hf O O Hf O O Hf O Hf O Hf O Hf Hf Hf O Hf O Hf O O O Hf O O O O O O O O O Hf O O Hf O Ge O Ge O In O O O O O In O In O In O O In O In", "tags": "111000111001100110111010000111100000001000100111101011110011111010111000221111211121221112211211222122211221112111112111122122111212121122111112111111111111111111111", "positions_angstrom": [[5.262, 9.663, 10.933], [10.403, 2.384, 12.227], [0.56, 6.052, 10.837], [5.177, 0.056, 6.86], [10.236, 8.836, 7.246], [8.065, 0.122, 8.559], [10.129, 6.79, 17.89], [9.309, 0.629, 10.783], [8.971, 1.61, 12.067], [1.141, 4.42, 7.64], [4.697, 5.555, 5.68], [1.377, 7.168, 13.396], [7.911, 2.855, 11.762], [2.021, 5.082, 5.275], [1.091, 3.98, 6.074], [1.594, 8.724, 12.945], [5.324, 9.365, 12.542], [6.965, 6.523, 6.823], [8.984, 9.966, 9.71], [4.868, 4.866, 9.505], [1.198, 6.44, 9.403], [5.476, 10.496, 8.423], [7.996, 6.676, 9.23], [4.266, 1.364, 6.461], [8.49, 2.088, 6.831], [3.159, 6.142, 5.806], [2.283, 10.496, 5.49], [5.263, 0.425, 9.939], [0.154, 4.5, 10.73], [2.026, 10.472, 10.926], [5.125, 6.296, 10.27], [9.384, 10.019, 6.45], [2.674, 8.983, 6.004], [4.204, 9.258, 6.581], [2.622, 1.268, 6.474], [8.585, 3.684, 6.487], [8.774, 4.814, 7.667], [2.877, 6.382, 7.393], [2.348, 1.104, 9.697], [6.706, 0.15, 6.254], [2.934, 7.616, 5.122], [1.292, 8.655, 6.835], [2.063, 3.58, 12.397], [8.154, 0.487, 6.981], [1.854, 2.555, 5.895], [8.16, 8.855, 10.585], [3.243, 4.692, 9.326], [5.425, 2.541, 12.706], [5.672, 3.812, 10.42], [9.471, 7.399, 7.053], [6.323, 2.691, 11.379], [7.084, 4.106, 5.896], [7.251, 6.555, 11.834], [0.973, 3.229, 11.309], [6.438, 1.356, 10.482], [5.04, 7.778, 12.563], [10.009, 3.853, 5.64], [5.543, 4.683, 8.043], [10.355, 6.899, 13.985], [9.735, 6.892, 11.192], [8.248, 7.25, 10.702], [4.959, 5.254, 12.719], [2.265, 10.133, 12.525], [2.164, 1.002, 8.033], [5.542, 6.439, 11.844], [2.068, 5.464, 8.456], [1.406, 2.355, 10.026], [3.917, 1.336, 9.965], [9.88, 4.082, 14.673], [8.352, 6.4, 7.686], [6.032, 5.204, 6.57], [10.206, 9.215, 8.827], [9.281, 3.338, 22.234], [1.775, 10.198, 21.615], [9.864, 1.808, 20.335], [1.921, 0.738, 13.66], [7.745, 1.736, 16.405], [5.179, 6.217, 18.347], [3.218, 8.598, 22.064], [0.367, 1.727, 15.8], [7.631, 4.548, 20.216], [0.84, 10.461, 16.64], [9.86, 8.682, 23.878], [5.841, 3.759, 20.903], [1.806, 1.603, 23.54], [2.987, 1.562, 21.877], [3.828, 0.925, 14.836], [4.937, 5.71, 20.982], [4.873, 3.849, 14.111], [4.035, 3.38, 22.03], [8.593, 1.419, 22.029], [0.446, 0.086, 19.96], [4.689, 7.178, 15.928], [6.717, 4.754, 22.774], [5.811, 10.437, 20.956], [2.945, 8.043, 20.13], [9.672, 7.032, 21.993], [7.119, 7.745, 23.805], [5.843, 6.618, 22.853], [5.223, 9.165, 18.891], [9.786, 10.173, 21.739], [1.411, 3.554, 21.74], [1.887, 8.65, 23.694], [6.736, 1.926, 21.176], [9.732, 9.554, 15.643], [0.532, 6.924, 23.454], [1.629, 6.814, 21.755], [4.325, 1.148, 20.186], [5.928, 7.392, 19.798], [2.375, 5.087, 19.91], [1.798, 5.029, 23.763], [6.129, 2.793, 17.018], [1.691, 8.572, 16.168], [5.445, 2.098, 15.262], [8.794, 5.322, 18.682], [1.885, 1.733, 20.123], [8.626, 5.242, 21.995], [0.044, 8.539, 19.775], [0.807, 3.473, 19.706], [2.414, 6.616, 14.531], [1.319, 7.026, 19.601], [2.93, 5.175, 22.054], [0.418, 3.386, 23.434], [6.643, 4.786, 14.781], [8.288, 8.541, 22.4], [9.802, 1.421, 23.722], [3.224, 1.37, 18.488], [10.202, 5.257, 20.205], [7.43, 9.168, 20.189], [7.286, 10.335, 22.398], [3.697, 4.828, 18.252], [9.822, 5.212, 23.775], [3.886, 10.087, 13.028], [5.303, 8.39, 21.616], [7.314, 6.891, 21.359], [10.028, 3.766, 18.121], [3.848, 6.765, 23.115], [4.214, 0.022, 22.302], [1.907, 10.356, 18.5], [4.73, 9.856, 15.824], [6.29, 6.066, 16.504], [5.281, 1.104, 17.808], [5.145, 3.505, 18.984], [0.594, 10.271, 23.328], [7.486, 4.405, 17.336], [5.592, 9.889, 17.314], [2.752, 0.902, 16.474], [2.949, 7.31, 16.081], [7.511, 6.999, 18.431], [8.666, 8.842, 18.513], [4.808, 4.403, 16.477], [3.173, 2.925, 14.678], [7.251, 9.488, 16.917], [8.743, 0.939, 13.469], [9.915, 0.005, 18.142], [8.509, 5.494, 14.06], [1.593, 6.333, 12.034], [9.341, 2.974, 16.341], [8.051, 6.805, 15.635], [7.857, 10.458, 15.006], [2.479, 6.387, 17.555], [2.376, 3.2, 18.171], [10.046, 7.546, 15.942], [6.467, 9.858, 13.508], [1.142, 2.77, 14.115]]}, "structure_after_r2SCAN": {"cell_angstrom": [10.5, 10.5, 29.0], "elements": "O O Si Si Si O O O Si O O Si O O Si O Si O Si Si O O O O O Si O Si O O O O Si O Si Si O O Si O O O O Si O O O O O O Si O O Si O O O O O O Si O Si O Si Si O O O Si Si O O O O O O O Hf O O Hf O Hf O Hf Hf O Hf O Hf Hf O O Hf O O O Hf O O O O O O Hf O O Hf O O Hf O O Hf O Hf O Hf O Hf Hf Hf O Hf O Hf O O O Hf O O O O O O O O O Hf O O Hf O Ge O Ge O In O O O O O In O In O In O O In O In", "tags": "111000111001100110111010000111100000001000100111101011110011111010111000221111211121221112211211222122211221112111112111122122111212121122111112111111111111111111111", "positions_angstrom": [[5.342, 9.792, 10.892], [10.463, 2.461, 12.119], [0.558, 6.121, 10.75], [5.177, 0.056, 6.86], [10.236, 8.836, 7.246], [8.065, 0.122, 8.559], [10.196, 6.896, 17.69], [9.345, 0.677, 10.743], [9.019, 1.718, 11.98], [1.141, 4.42, 7.64], [4.697, 5.555, 5.68], [1.43, 7.265, 13.247], [7.975, 2.967, 11.66], [2.021, 5.082, 5.275], [1.091, 3.98, 6.074], [1.61, 8.828, 12.826], [5.342, 9.486, 12.484], [6.965, 6.523, 6.823], [9.005, 9.995, 9.701], [4.874, 4.964, 9.49], [1.159, 6.499, 9.303], [5.476, 10.496, 8.423], [7.983, 6.708, 9.214], [4.266, 1.364, 6.461], [8.49, 2.088, 6.831], [3.159, 6.142, 5.806], [2.283, 10.496, 5.49], [5.294, 0.543, 9.897], [0.159, 4.571, 10.632], [2.032, 10.556, 10.846], [5.127, 6.439, 10.175], [9.384, 10.019, 6.45], [2.674, 8.983, 6.004], [4.204, 9.258, 6.581], [2.622, 1.268, 6.474], [8.585, 3.684, 6.487], [8.774, 4.814, 7.667], [2.877, 6.382, 7.393], [2.378, 1.181, 9.658], [6.706, 0.15, 6.254], [2.934, 7.616, 5.122], [1.292, 8.655, 6.835], [2.106, 3.707, 12.261], [8.154, 0.487, 6.981], [1.854, 2.555, 5.895], [8.178, 8.9, 10.588], [3.246, 4.751, 9.358], [5.477, 2.646, 12.625], [5.74, 3.985, 10.422], [9.471, 7.399, 7.053], [6.382, 2.81, 11.309], [7.084, 4.106, 5.896], [7.233, 6.618, 11.797], [1.01, 3.321, 11.2], [6.472, 1.513, 10.354], [5.058, 7.903, 12.498], [10.009, 3.853, 5.64], [5.543, 4.683, 8.043], [10.419, 6.992, 13.826], [9.717, 6.904, 11.169], [8.244, 7.297, 10.669], [4.866, 5.387, 12.591], [2.27, 10.239, 12.439], [2.164, 1.002, 8.033], [5.514, 6.56, 11.76], [2.068, 5.464, 8.456], [1.448, 2.449, 9.929], [3.943, 1.442, 9.929], [9.877, 4.234, 14.452], [8.352, 6.4, 7.686], [6.032, 5.204, 6.57], [10.206, 9.215, 8.827], [9.261, 3.498, 21.983], [1.755, 10.358, 21.364], [9.84, 1.973, 20.082], [1.918, 0.859, 13.551], [7.75, 1.854, 16.291], [5.215, 6.336, 18.128], [3.197, 8.759, 21.812], [0.348, 1.89, 15.63], [7.603, 4.716, 19.963], [0.842, 10.614, 16.418], [9.839, 8.842, 23.627], [5.832, 3.914, 20.681], [1.786, 1.764, 23.289], [2.966, 1.722, 21.626], [3.853, 1.084, 14.666], [4.917, 5.87, 20.736], [4.879, 4.004, 13.991], [4.015, 3.54, 21.778], [8.572, 1.579, 21.778], [0.416, 0.252, 19.719], [4.755, 7.357, 15.734], [6.696, 4.915, 22.523], [5.792, 10.593, 20.717], [2.9, 8.23, 19.879], [9.652, 7.192, 21.742], [7.098, 7.905, 23.554], [5.823, 6.779, 22.602], [5.194, 9.29, 18.677], [9.766, 10.334, 21.487], [1.39, 3.714, 21.489], [1.866, 8.81, 23.442], [6.718, 2.085, 20.92], [9.752, 9.66, 15.457], [0.512, 7.085, 23.202], [1.609, 6.974, 21.504], [4.303, 1.321, 19.961], [5.933, 7.534, 19.562], [2.36, 5.257, 19.657], [1.778, 5.189, 23.512], [6.137, 2.931, 16.872], [1.74, 8.738, 15.952], [5.458, 2.236, 15.134], [8.806, 5.468, 18.452], [1.859, 1.894, 19.873], [8.605, 5.402, 21.744], [0.016, 8.702, 19.531], [0.809, 3.637, 19.455], [2.49, 6.735, 14.358], [1.29, 7.185, 19.363], [2.909, 5.335, 21.803], [0.397, 3.547, 23.183], [6.668, 4.966, 14.563], [8.268, 8.702, 22.149], [9.781, 1.582, 23.471], [3.21, 1.528, 18.261], [10.178, 5.401, 19.989], [7.413, 9.324, 19.945], [7.265, 10.495, 22.147], [3.699, 4.994, 18.015], [9.802, 5.373, 23.524], [3.89, 10.205, 12.912], [5.282, 8.55, 21.365], [7.298, 7.051, 21.115], [10.039, 3.926, 17.878], [3.827, 6.925, 22.864], [4.193, 0.183, 22.05], [1.885, 10.518, 18.268], [4.651, 9.973, 15.653], [6.34, 6.232, 16.292], [5.292, 1.22, 17.627], [5.14, 3.646, 18.752], [0.573, 10.432, 23.077], [7.502, 4.551, 17.111], [5.559, 10.016, 17.112], [2.748, 1.077, 16.275], [3.017, 7.501, 15.874], [7.534, 7.158, 18.185], [8.655, 9.01, 18.281], [4.841, 4.56, 16.253], [3.181, 3.078, 14.537], [7.214, 9.608, 16.712], [8.765, 1.104, 13.4], [9.892, 0.169, 17.904], [8.524, 5.657, 13.823], [1.644, 6.444, 11.88], [9.298, 3.138, 16.107], [8.108, 6.941, 15.436], [7.888, 10.589, 14.904], [2.523, 6.55, 17.314], [2.389, 3.366, 17.941], [10.103, 7.66, 15.76], [6.469, 10.004, 13.444], [1.162, 2.94, 13.99]]}, "run_times": ["melt and quench of 2 cells with the learned potential PET-MAD, 64 runs (165 atoms): 2,403 to 6,592 s each on 4 vCPUs (AMD EPYC, Intel Xeon).", "r²SCAN relaxation, 128 runs (165 atoms): 144 to 1,420 s each on 16 vCPUs (AMD EPYC, Intel Xeon).", "HSE06 single point, 4 runs (165 atoms): 436 to 690 s each on 16 vCPUs (AMD EPYC, Intel Xeon)."]}